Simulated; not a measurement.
{"formula": "Ca6Ge2O", "space_group": "Fm-3m", "property": "relaxed structure and formation energy", "method": {"name": "r²SCAN", "program": "dft", "known_error": "On alloys and other crystals with few anions or none in our tests, it missed measured formation enthalpies by 0.05 eV per atom and volumes by 1.5% on average. Its competing phases and elements may have used one too. Put on one zero, their energies agreed within 0.13 meV per atom in nine of ten, but about one magnetic run in fifty ended in another state."}, "notes": ["A learned potential took the relaxation's first steps, and DFT finished it. No distortion of lower symmetry was looked for, except any that an order of spins or orbitals brings, so the crystal may be unstable against one.", "The hull is built from a list of measured and predicted phases of these elements, in the same method. Most of those were relaxed by a learned potential and then loosely by DFT, which in a few left the potential's cell as it was.", "The formation energy is relative to fcc Ca, diamond Ge and O₂ molecules.", "The relaxed crystal is itself among the listed phases, one from the Materials Project."], "caution": "Some of these results are doubtful; see the notes after them.", "values": {"formation_energy_eV_per_atom": -1.119, "energy_above_hull_meV_per_atom": 90, "cohesive_energy_eV_per_atom": 3.69, "band_gap_eV": 0.54, "gap_is_direct": false, "least_direct_gap_eV": 0.59, "density_g_per_cm3": 3.05, "volume_Å3_per_atom": 24.29, "magnetic_order": "none", "dimensions_of_bonding": 3, "is_polar": false, "nearest_neighbours_Å": {"Ca–O": 2.35, "Ca–Ge": 3.38}, "neighbours": {"Ca": "1 O at 2.35 Å, 4 Ca at 3.33 Å and 4 Ge at 3.38 Å", "Ge": "12 Ca at 3.38 Å [cuboctahedron]", "O": "6 Ca at 2.35 Å [OCa₆ octahedron]"}, "lowest_mixture_of_other_formulas": [{"formula": "Ca3GeO", "space_group": "Imma", "share_of_atoms": 0.556, "formation_energy_eV_per_atom": -1.743, "structure_is_from": "the Materials Project"}, {"formula": "Ca2Ge", "space_group": "Pnma", "share_of_atoms": 0.333, "formation_energy_eV_per_atom": -0.723, "structure_is_from": "the Materials Project"}, {"formula": "Ca", "share_of_atoms": 0.111}], "energy_above_that_mixture_meV_per_atom": 90}, "structure": {"cell": {"a": 9.562}, "sites": [["Ca", "24e", 0.2461, 0, 0], ["Ge", "8c", 0.25, 0.25, 0.25], ["O", "4a", 0, 0, 0]], "relaxed_in": "r²SCAN", "before_relaxation": {"source": "a calculated one from the Materials Project", "space_group": "Fm-3m", "cell": {"a": 9.624}, "sites": [["Ca", "24e", 0.2465, 0, 0], ["Ge", "8c", 0.25, 0.25, 0.25], ["O", "4a", 0, 0, 0]]}}, "notes_on_the_results": {"notes": ["With a gap as narrow as this crystal's, r²SCAN can put the wrong valley lowest, as it does in Ge.", "Another structure of this formula, one from Alexandria in space group P2_1/c, lies 25 meV per atom below the crystal. That structure has a formation energy of −1.144 eV per atom and 25.1 Å³ per atom, and is listed with 18 atoms in its primitive cell. On its own mesh of k-points, that structure's gap is 0.6 eV in r²SCAN (a full calculation, which looks between those k-points, may find it up to 1 eV narrower, or closed).", "No moments survive from a start with parallel spins.", "The band gap is indirect, from a point near k = (0.12, 0.13, 0.12) to Γ. At their nearest, the two edges' k-points lie 0.14 Å⁻¹ apart. The least direct gap lies at Γ. Here k is in the reciprocal axes of the conventional cell.", "At its size, the gap in r²SCAN is typically 20 to 40% too narrow, by our tests, and can be under half the real one."]}, "run_times": {"relaxation_and_ground_state": ["The learned potential PET-MAD, first guess at the structure, which DFT may not use (9 atoms): 15 s on 4 vCPUs (AMD EPYC).", "r²SCAN single point, 2 runs (9 atoms): 7 s (6×6×6 k-mesh) and 10 s (4×4×4 k-mesh, spin-polarised) on 4 vCPUs (AMD EPYC).", "r²SCAN relaxation (9 atoms, 5×5×5 k-mesh, 4 steps): 8 s on 4 vCPUs (AMD EPYC).", "r²SCAN single point with band energies, 2 runs (9 atoms, 5×5×5 k-mesh): 8 s (bands at 9 k-points) and 10 s (bands at 30 k-points) on 4 vCPUs (AMD EPYC).", "Together these used 3.9 vCPU-minutes."]}}